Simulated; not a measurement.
{"formula": "C11H15N3O2", "space_group": "C2/c", "property": "orbital make-up of the electronic states", "method": {"name": "r²SCAN+rVV10, with Löwdin's projections of the states", "program": "our DFT code", "known_error": "In our tests on 61 crystals, our DFT code and VASP agreed within 0.05 eV on a centre and 1 point on a share nine times in ten, but another choice of orbitals often changes a share by 10 to 60% of itself, and typically moves a centre by 0.1 eV, or by 0.3 for an early metal's d and 0.7 for a metal's p."}, "notes": ["Our DFT code projects the states on free atoms' orbitals, made orthogonal by Löwdin's method, and our own script averages over energy, so counts and shares are approximate.", "A shell's centre is the mean energy of the middle 80% of its filled states, over all its element's atoms, and its marks are the means around their 10% and 90% points. Its count includes its share of the bonds, so a formally empty shell has one too.", "What a shell has below the lowest energy that is counted, as in the 2s bands of N, O and F, is left out, so its count can be short.", "Energies are from the valence-band top, and states are counted down to −12 eV. A shell may have gaps between its marks, so its centre is a mean and needn't be a level. Weight in a distant band can pull a mark far out, and the centre too.", "The shares of the highest filled and the lowest empty state are means over any states that are degenerate with them. Those within 0.3 eV can differ, since a flatter band nearby can outweigh that state.", "The rest of the states lies in shells that aren't named, such as most elements' outer s, or in no orbital, as between the atoms.", "The remaining notes are on the crystal's structure and ground state.", "In a crystal of molecules, the gap in r²SCAN+rVV10 was typically 35 to 45% narrower than by G₀W₀ in our tests."], "structure": {"cell": {"a": 18.085, "b": 8.108, "c": 7.123, "beta": 94.2}, "sites": [["C", "4e", 0, 0.0485, 0.25], ["C", "8f", 0.0632, 0.1306, 0.2008], ["C", "8f", 0.063, 0.307, 0.2288], ["C", "8f", 0.1172, 0.0342, 0.1089], ["C", "8f", 0.1201, 0.4229, 0.7301], ["C", "8f", 0.199, 0.3319, 0.2821], ["H", "4e", 0, 0.9141, 0.25], ["H", "8f", 0.072, 0.3859, 0.6387], ["H", "8f", 0.1082, 0.1006, 0.6226], ["H", "8f", 0.1153, 0.3709, 0.8705], ["H", "8f", 0.1707, 0.3751, 0.676], ["H", "8f", 0.1949, 0.2101, 0.345], ["H", "8f", 0.2273, 0.4153, 0.3843], ["H", "8f", 0.2315, 0.3233, 0.1594], ["O", "8f", 0.1662, 0.0854, 0.0144], ["N", "4e", 0, 0.3883, 0.25], ["N", "8f", 0.1253, 0.3982, 0.2337]], "relaxed_in": "r²SCAN+rVV10", "starting_structure": "a measured one from the Crystallography Open Database"}, "values": {"filled_shells": {"C 2p": {"electrons_per_atom": 2.7, "centre_eV": -5.7, "lower_mark_eV": -9.5, "upper_mark_eV": -2.5}, "H 1s": {"electrons_per_atom": 0.7, "centre_eV": -5.63, "lower_mark_eV": -9.6, "upper_mark_eV": -2.3}, "O 2p": {"electrons_per_atom": 4.6, "centre_eV": -3.68, "lower_mark_eV": -7.0, "upper_mark_eV": -0.8}, "N 2p": {"electrons_per_atom": 3.2, "centre_eV": -4.32, "lower_mark_eV": -8.5, "upper_mark_eV": -0.4}}, "shares_within_0.3_eV_of_the_valence_band_top_percent": {"C 2p": 45, "N 2p": 29, "O 2p": 17, "H 1s": 7, "the rest": 2}, "shares_within_0.3_eV_of_the_conduction_band_bottom_percent": {"C 2p": 70, "O 2p": 23, "N 2p": 3, "H 1s": 1, "the rest": 3}, "shares_of_the_highest_filled_state_percent": {"C 2p": 43, "N 2p": 29, "O 2p": 20, "H 1s": 6, "the rest": 2}, "shares_of_the_lowest_empty_state_percent": {"C 2p": 71, "O 2p": 25, "N 2p": 1, "the rest": 3}}, "ground_state": {"method": "r²SCAN+rVV10", "program": "our DFT code", "energy_above_hull_meV_per_atom": 205, "magnetic_order": "none"}, "notes_on_the_results": {"notes": ["The remaining notes are on the crystal's structure and ground state.", "Its volume ends 7% smaller than in the measured structure from which it began. The calculation leaves out thermal and zero-point expansion."]}, "run_times": {"this_property": ["Our DFT code, r²SCAN+rVV10 single point with density of states (62 atoms, 4×4×4 k-mesh, 8×8×8 k-mesh for the density of states): 55 s on 16 vCPUs (AMD EPYC)."]}}